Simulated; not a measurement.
{"material": "amorphous Mg₅₁Si₄₉ oxide", "family": "silicate, aluminate and oxynitride glasses", "design": {"Al": 0, "Mg": 51, "Sr": 0, "La": 0, "Y": 0, "Sc": 0, "Ta": 0, "Ti": 0, "nitrogen": 0}, "nominal_atomic_percent": {"Mg": 20.48, "Si": 19.68, "O": 59.84}, "method": "A learned potential (a NEP fitted to r²SCAN) cooled 16 melts of about 400 atoms from 3894 K at 7 K/ps in LAMMPS. Anions were kept from pairing in the melts, and any percentage of N in the name is of the anions. The densities and neighbours are the potential's, at 300 K, over the 16 that stayed amorphous. The mean coordination counts the anions around a cation, which lie within 2.7 Å of Mg and 2.1 Å of Si. The neighbours are counted in the same way. The rest are means over small cells, which the potential quenched faster. r²SCAN in the DFT code relaxed the atoms without spin, in a cell whose volume the potential had set, and HSE06 was run on the result. A gap lies between a cell's highest filled and lowest empty levels at Γ, so tail and defect states count. The formation energy is from the elements' crystals and O₂ and N₂ molecules, with no correction. The quench is many orders of magnitude faster than any real melt's, and the glass has no hydrogen or pores, so a deposited film may be denser or lighter. This composition may crystallise or unmix when it is really melted.", "check_against_measurements": {"summary": "This method's density was compared with 56 measurements on bulk silicate, aluminate and oxynitride glasses, of which 23 were new after the potential's last refit. It was 4% low on average and 11% low at worst, in the only glass with Ta, and a change between two glasses was off by 3.7% (root mean square). Only one glass had Ti, and every one with nitrogen also had Mg, Sr, Sc, Y or La. The number density is the same quantity over the known mean mass, so it has the same errors. No deposited film was compared, and nor was any gap, formation energy or coordination number.", "properties": {"density": {"bar": "met", "least_change_taken_as_resolved": "8%"}, "number density": {"bar": "met", "least_change_taken_as_resolved": "8%"}}}, "density_g_per_cm3": {"mean": 2.619, "standard_error": 0.008}, "atoms_per_nm3": {"mean": 78.553, "standard_error": 0.23}, "mean_coordination": {"mean": 4.375, "standard_error": 0.009}, "formation_energy_ev_per_atom": {"mean": -2.925, "standard_error": 0.005}, "r2scan_gap_ev": {"mean": 4.211, "standard_error": 0.157}, "hse06_gap_ev": {"mean": 5.303, "standard_error": 0.17}, "each_glass_density_g_per_cm3": [2.631, 2.606, 2.586, 2.62, 2.577, 2.639, 2.631, 2.593, 2.654, 2.556, 2.65, 2.591, 2.63, 2.64, 2.659, 2.644], "neighbours": {"Mg": {"O": {"number": 4.732, "distance_angstrom": 2.079}}, "Si": {"O": {"number": 4.002, "distance_angstrom": 1.634}}}, "small_cells": {"asked": 6, "relaxed": 6, "with_hse06": 6, "whose_relaxation_ended_early": 0, "with_crystalline_order": 0}, "run_times": ["a learned potential's quench at 7 K/ps in LAMMPS, 4 melts to a run, 4 runs (401 atoms): 2,992 to 4,468 s each on 4 vCPUs (AMD EPYC, Intel Xeon).", "a learned potential's quench of 6 small cells in LAMMPS (80 atoms): 275 s on 4 vCPUs (AMD EPYC).", "r²SCAN relaxation, 6 runs (80 to 82 atoms): 17 to 78 s each on 16 vCPUs (Intel Xeon).", "r²SCAN single point, 6 runs (80 to 82 atoms): 5 to 18 s each on 16 vCPUs (AMD EPYC, Intel Xeon).", "HSE06 single point, 6 runs (80 to 82 atoms): 11 to 37 s each on 16 vCPUs (AMD EPYC, Intel Xeon)."]}